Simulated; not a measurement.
{"formula": "Ba3SrSn4O12", "space_group": "Pmmm", "property": "elastic stiffness", "method": {"name": "r²SCAN, from the stresses under strains of about 1% with the atoms relaxed, at 0 K", "program": "dft", "known_error": "In our tests of r²SCAN on semiconductors and insulators without moments, the bulk modulus was typically 6% from the measured one (167 crystals), and the shear modulus 4%, mostly too high (57)."}, "notes": ["The constants are the independent ones, in Voigt's notation, with x along a and y in the plane of a and b.", "The first three moduli are a polycrystal's, as Hill's means of Reuss's and Voigt's bounds, and they give the sound speeds and the Debye temperature. The hydrostatic bulk modulus is a single crystal's, in the limit of zero pressure. The minimum conductivity is Cahill's estimate of what vibrations alone would carry in the same solid fully disordered, at high temperature, and isn't the crystal's.", "An elastically stable crystal can still have unstable vibrations.", "The values leave out spin–orbit coupling.", "The remaining notes are on the crystal's structure and ground state.", "The gap of an oxide of Zn, Cd, In or tetravalent Sn in r²SCAN is often half the real one."], "structure": {"cell": {"a": 4.112, "b": 5.82, "c": 11.631}, "sites": [["Ba", "1a", 0, 0, 0], ["Ba", "2r", 0, 0.5, 0.2518], ["Sr", "1c", 0, 0, 0.5], ["Sn", "1f", 0.5, 0.5, 0], ["Sn", "1h", 0.5, 0.5, 0.5], ["Sn", "2s", 0.5, 0, 0.2521], ["O", "1e", 0, 0.5, 0], ["O", "1g", 0, 0.5, 0.5], ["O", "2q", 0, 0, 0.2552], ["O", "4v", 0.5, 0.2458, 0.378], ["O", "4v", 0.5, 0.2498, 0.1258]], "relaxed_in": "r²SCAN", "starting_structure": "a calculated one from the Materials Project"}, "values": {"bulk_modulus_GPa": 161, "shear_modulus_GPa": 99.5, "young_modulus_GPa": 247, "poisson_ratio": 0.24, "elastically_stable": true, "elastic_constants_GPa": {"C11": 290, "C12": 93.3, "C13": 93.5, "C22": 297, "C23": 93.6, "C33": 296, "C44": 95.4, "C55": 100, "C66": 101}, "density_g_per_cm3": 6.96, "hydrostatic_bulk_modulus_GPa": 161, "bulk_modulus_bounds_GPa": [161, 161], "shear_modulus_bounds_GPa": [99.5, 99.5], "universal_anisotropy_index": 0.0, "bulk_over_shear_modulus": 1.61, "young_moduli_along_x_y_z_GPa": [246, 252, 251], "linear_compressibilities_along_x_y_z_per_TPa": [2.12, 2.05, 2.06], "longitudinal_sound_speed_km_per_s": 6.49, "transverse_sound_speed_km_per_s": 3.78, "mean_sound_speed_km_per_s": 4.19, "debye_temperature_K": 519, "minimum_lattice_thermal_conductivity_W_per_m_K": 1.4}, "ground_state": {"method": "r²SCAN", "program": "dft", "energy_above_hull_meV_per_atom": 10, "magnetic_order": "none"}, "run_times": {"this_property": ["r²SCAN relaxation in a fixed cell for the elastic constants, 7 runs (20 atoms, 64 k-points): from 12 s (2 steps) to 33 s (5 steps) on 16 vCPUs (Intel Xeon), summing to 2.8 min."]}}